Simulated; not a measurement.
{"material": "amorphous SiO₂/largely crystalline HfO₂ with an oxide layer of 50% W and 50% Zr", "family": "dipole layers between amorphous silica and largely crystalline hafnia", "design": {"dopant": "W", "codopant": "Zr", "share": 50}, "added_cations_1e14_per_cm2": {"W": 3.63, "Zr": 3.63}, "method": "Learned potentials made this structure. NEP89 quenched the two films, and PET-MAD relaxed them, and then, with every mass set to 25 u, melted the middle of the stack at 5000 K, held it at 3200 K for 4.5 ps, cooled it to 1400 K in 9 ps and then to 100 K, and relaxed it. r²SCAN at 500 eV (PAW, Γ point, dipole correction) then relaxed it for up to 12 steps, towards 0.12 eV/Å. Atoms tagged 0 stayed where the potentials put them, and those tagged 2 moved as one body. The undoped stacks' and crystalline oxides' values were calculated beforehand in the DFT code, with the same PAW files. A threshold shift is the vacuum step of a blank, which is the same stack with a layer of HfO₂, less this stack's.", "check_against_measurements": "This method missed its check: for six elements, differences between mean shifts were 0.32 V off, where 0.25 was allowed and predicting no change gives 0.44. That supports a large change's direction, and not its size. The other quantities are unchecked. No measured shift was compared for W. No measured shift was compared for Zr.", "limits": "There is no silicon channel, gate metal or fixed charge, and the layer was put at the interface by hand. The potentials have no explicit long-range electrostatics. PET-MAD's energies favour large dipoles more than r²SCAN's do, so it probably exaggerates differences between layers. The slab's free faces can set its gap. The melt's height is fixed by an assumed volume for each oxide, which the added thickness mostly repeats.", "note": "This is one small glass. Its step scatters from glass to glass by 0.6 to 1.2 V, depending on the layer, so only the mean of many is a prediction. A state's shares are as the DFT code divides it among the atoms, and another division would give other shares.", "zero_of_the_shifts": "The blank only adds HfO₂ to HfO₂, which should shift nothing, yet its vacuum step lies 0.26 ± 0.05 V from that of the stack with no layer, for an unknown cause. So the zero of these shifts is unsure by about that much, and those from the blank were mostly more negative than the measured ones. This layer's mean shift is negative from the blank and positive from the stack with no layer, so the calculation doesn't show which way it moves a threshold.", "threshold_shift_of_all_cells_V": {"mean": -0.053, "standard_error": 0.065, "cells": 128, "mean_from_the_stack_with_no_layer": 0.211}, "r2SCAN": {"vacuum_step_hafnia_less_silica_eV": -0.64, "slab_gap_eV": 2.468, "highest_filled_state_shares": {"Si": 0.0, "O": 0.96, "Hf": 0.04, "Zr": 0.0, "W": 0.0}, "lowest_empty_state_shares": {"Si": 0.0, "O": 0.37, "Hf": 0.05, "Zr": 0.02, "W": 0.56}, "threshold_shift_V": -0.888, "largest_force_left_eV_per_angstrom": 0.1, "dopants": {"W": {"effective_coordination_number": 4.85, "oxygen_bond_angstrom": 1.863, "share_of_its_oxygens_on_Si": 0.0, "share_of_its_oxygens_on_Hf": 0.6}, "Zr": {"effective_coordination_number": 4.57, "oxygen_bond_angstrom": 2.034, "share_of_its_oxygens_on_Si": 0.29, "share_of_its_oxygens_on_Hf": 0.35}}, "Si_O_Si_bridges": 45, "oxygens_on_one_Si": 6, "O_O_bonds": 0}, "structure_from_the_learned_potentials": {"cell_angstrom": [10.5, 10.5, 30.0], "elements": "Si O O O O O O O O O Si O Si O O Si Si Si O O O O Si O O O O O Si O O Si O O O Si Si O O O O O O O O Si O Si O O Si Si Si O Si Si Si Si O O Si O O Si O O O Si O O Si O O O Hf Hf Hf O O Hf Hf O O O O Hf O O O Hf O O Hf O O O Hf O O Hf Hf Hf O Hf O O O O Hf O Hf O O O Hf Hf O O O O Hf O Hf O Hf O O O O Hf O O O O O O O Hf O O O O Hf Hf O O Zr O Zr O O W W O O O O O O W O O O W O O O Zr Zr O O O", "tags": "1011111110001011000010010010010011111100010010001011111110001100110001112112111111112222111212121212212112212222211121222121221212221121112112221111111111111111111111111111", "positions_angstrom": [[6.866, 4.326, 11.588], [1.604, 3.578, 8.628], [8.897, 1.571, 9.762], [9.935, 1.11, 12.043], [8.348, 7.41, 14.649], [8.067, 9.592, 9.69], [0.115, 5.134, 18.588], [6.051, 4.622, 10.2], [5.546, 9.307, 10.676], [5.848, 6.997, 8.991], [1.526, 3.075, 7.095], [8.261, 9.441, 5.364], [8.532, 1.609, 11.351], [1.726, 1.472, 7.029], [0.534, 3.584, 11.281], [0.969, 7.16, 11.375], [8.939, 3.014, 6.01], [4.393, 4.19, 7.037], [9.164, 0.213, 7.487], [5.529, 4.785, 5.978], [4.157, 0.931, 10.369], [5.599, 0.946, 6.192], [9.341, 0.075, 5.869], [5.734, 4.186, 19.124], [7.541, 5.536, 7.548], [2.897, 3.779, 6.431], [4.544, 1.676, 12.804], [0.413, 10.182, 5.607], [8.28, 0.438, 8.807], [10.353, 4.744, 13.629], [4.138, 5.215, 8.27], [7.196, 8.347, 5.996], [4.206, 6.385, 10.884], [7.382, 0.494, 11.738], [0.538, 9.726, 10.462], [0.768, 0.64, 11.217], [1.524, 8.941, 9.407], [5.771, 3.996, 12.744], [1.435, 9.415, 7.847], [3.192, 10.084, 5.959], [8.231, 4.339, 5.306], [7.741, 5.628, 11.997], [5.116, 2.912, 7.732], [6.744, 0.899, 8.522], [8.389, 6.773, 9.746], [7.1, 5.345, 5.988], [7.702, 2.66, 7.033], [7.386, 6.855, 8.492], [3.054, 9.068, 9.957], [7.171, 6.848, 5.308], [1.569, 3.048, 10.136], [4.974, 5.753, 9.61], [3.446, 1.647, 11.619], [7.9, 3.066, 11.61], [4.365, 9.975, 9.764], [8.412, 6.953, 11.359], [7.129, 9.558, 11.013], [1.708, 10.411, 6.591], [7.702, 8.119, 7.525], [9.097, 1.572, 5.218], [5.423, 2.701, 13.673], [2.25, 3.825, 13.506], [4.488, 10.1, 8.188], [6.295, 1.896, 7.33], [1.092, 7.41, 9.748], [1.119, 1.522, 9.906], [5.653, 8.899, 6.014], [4.717, 10.113, 6.579], [10.487, 3.394, 6.521], [3.01, 3.066, 10.923], [1.062, 4.432, 12.588], [7.57, 8.259, 11.851], [4.632, 5.926, 24.782], [0.747, 5.92, 21.135], [4.237, 4.35, 20.474], [6.071, 9.429, 23.255], [6.368, 3.472, 16.168], [1.628, 4.79, 16.206], [8.754, 8.386, 17.509], [4.236, 0.378, 20.863], [1.67, 7.714, 20.591], [3.249, 6.344, 13.943], [8.319, 1.303, 20.129], [6.12, 7.69, 19.088], [2.19, 5.928, 24.731], [0.82, 2.428, 23.25], [9.882, 9.428, 24.782], [4.956, 0.679, 22.964], [1.165, 8.617, 15.119], [1.387, 3.573, 17.828], [7.504, 0.38, 17.803], [10.205, 7.678, 22.967], [9.309, 1.309, 17.241], [4.957, 7.677, 22.968], [3.334, 8.979, 20.458], [10.206, 4.179, 22.966], [6.408, 9.243, 17.782], [2.19, 2.428, 24.723], [5.851, 5.875, 21.118], [8.736, 4.176, 24.359], [6.073, 2.428, 23.26], [7.227, 5.578, 19.512], [9.882, 5.927, 24.782], [4.936, 7.697, 20.69], [0.66, 9.474, 21.078], [4.956, 4.176, 22.968], [2.232, 0.675, 22.768], [5.434, 5.345, 15.914], [0.821, 5.929, 23.256], [2.19, 9.431, 24.728], [3.484, 4.175, 24.356], [7.441, 2.43, 24.738], [7.484, 4.173, 22.775], [6.338, 7.937, 16.224], [10.33, 4.173, 20.462], [6.728, 1.95, 19.134], [7.484, 0.683, 22.775], [0.577, 2.423, 21.212], [7.483, 7.677, 22.774], [4.631, 9.427, 24.779], [3.484, 0.676, 24.353], [6.718, 2.297, 14.573], [6.07, 5.926, 23.258], [3.417, 6.355, 20.419], [3.485, 7.676, 24.357], [7.441, 9.431, 24.728], [5.695, 9.527, 21.229], [2.234, 4.179, 22.769], [10.325, 0.135, 18.447], [8.735, 7.677, 24.358], [9.884, 2.426, 24.779], [10.205, 0.677, 22.964], [1.953, 8.154, 12.187], [8.403, 4.197, 20.24], [4.631, 2.425, 24.782], [4.742, 9.95, 16.818], [4.523, 3.194, 14.952], [10.239, 0.778, 20.283], [7.441, 5.929, 24.73], [1.592, 5.734, 11.784], [2.701, 3.9, 19.356], [2.233, 7.677, 22.773], [0.821, 9.428, 23.254], [8.736, 0.677, 24.358], [10.5, 2.58, 18.915], [7.779, 4.868, 15.231], [9.864, 4.782, 15.513], [5.347, 0.282, 19.098], [9.665, 8.586, 15.645], [5.814, 6.934, 13.662], [10.223, 6.609, 16.385], [2.879, 8.914, 15.643], [9.668, 6.876, 18.272], [10.226, 3.0, 16.338], [8.098, 5.776, 17.733], [9.377, 0.016, 15.723], [2.121, 0.813, 12.133], [5.138, 2.308, 20.865], [3.829, 9.029, 14.117], [6.709, 6.583, 15.108], [7.729, 2.84, 17.545], [9.923, 7.191, 11.847], [5.234, 2.142, 17.419], [3.778, 0.952, 17.644], [2.445, 10.412, 16.677], [3.309, 7.52, 16.553], [8.835, 6.904, 19.878], [3.79, 7.496, 12.528], [3.2, 4.752, 15.014], [2.757, 2.321, 16.984], [0.731, 7.707, 18.812], [2.973, 0.943, 19.265]]}, "structure_after_r2SCAN": {"cell_angstrom": [10.5, 10.5, 30.0], "elements": "Si O O O O O O O O O Si O Si O O Si Si Si O O O O Si O O O O O Si O O Si O O O Si Si O O O O O O O O Si O Si O O Si Si Si O Si Si Si Si O O Si O O Si O O O Si O O Si O O O Hf Hf Hf O O Hf Hf O O O O Hf O O O Hf O O Hf O O O Hf O O Hf Hf Hf O Hf O O O O Hf O Hf O O O Hf Hf O O O O Hf O Hf O Hf O O O O Hf O O O O O O O Hf O O O O Hf Hf O O Zr O Zr O O W W O O O O O O W O O O W O O O Zr Zr O O O", "tags": "1011111110001011000010010010010011111100010010001011111110001100110001112112111111112222111212121212212112212222211121222121221212221121112112221111111111111111111111111111", "positions_angstrom": [[6.818, 4.314, 11.538], [1.604, 3.578, 8.628], [8.874, 1.587, 9.757], [9.898, 1.113, 12.038], [7.909, 7.549, 14.644], [8.081, 9.6, 9.698], [-0.588, 5.15, 18.451], [6.058, 4.608, 10.126], [5.541, 9.37, 10.625], [5.848, 6.997, 8.991], [1.526, 3.075, 7.095], [8.261, 9.441, 5.364], [8.5, 1.621, 11.342], [1.726, 1.472, 7.029], [0.385, 3.7, 11.136], [0.89, 7.156, 11.363], [8.939, 3.014, 6.01], [4.393, 4.19, 7.037], [9.164, 0.213, 7.487], [5.529, 4.785, 5.978], [4.019, 0.926, 10.3], [5.599, 0.946, 6.192], [9.341, 0.075, 5.869], [5.012, 4.299, 18.998], [7.541, 5.536, 7.548], [2.897, 3.779, 6.431], [4.476, 1.592, 12.743], [0.413, 10.182, 5.607], [8.28, 0.438, 8.807], [10.068, 4.826, 13.454], [4.138, 5.215, 8.27], [7.196, 8.347, 5.996], [4.153, 6.298, 10.893], [7.358, 0.508, 11.733], [0.494, 9.705, 10.427], [0.71, 0.606, 11.204], [1.503, 8.911, 9.396], [5.667, 3.934, 12.61], [1.435, 9.415, 7.847], [3.192, 10.084, 5.959], [8.231, 4.339, 5.306], [7.619, 5.648, 11.988], [5.116, 2.912, 7.732], [6.744, 0.899, 8.522], [8.382, 6.765, 9.745], [7.1, 5.345, 5.988], [7.702, 2.66, 7.033], [7.386, 6.855, 8.492], [3.028, 9.017, 9.935], [7.171, 6.848, 5.308], [1.491, 3.056, 10.127], [4.963, 5.752, 9.608], [3.35, 1.601, 11.589], [7.893, 3.087, 11.6], [4.316, 9.958, 9.754], [8.334, 6.947, 11.356], [7.101, 9.577, 10.995], [1.708, 10.411, 6.591], [7.702, 8.119, 7.525], [9.097, 1.572, 5.218], [5.32, 2.674, 13.571], [1.83, 3.624, 13.508], [4.488, 10.1, 8.188], [6.295, 1.896, 7.33], [1.045, 7.38, 9.74], [1.047, 1.529, 9.919], [5.653, 8.899, 6.014], [4.717, 10.113, 6.579], [10.487, 3.394, 6.521], [2.888, 3.055, 10.986], [0.83, 4.432, 12.529], [7.526, 8.271, 11.83], [3.825, 6.041, 24.65], [-0.009, 6.018, 21.005], [3.581, 4.458, 20.408], [5.264, 9.544, 23.123], [6.097, 3.577, 16.046], [1.058, 4.89, 16.145], [8.218, 8.507, 17.441], [3.57, 0.515, 20.677], [0.997, 7.79, 20.493], [2.966, 6.035, 14.152], [7.703, 1.31, 20.025], [5.481, 7.835, 18.986], [1.384, 6.043, 24.598], [0.014, 2.543, 23.118], [9.076, 9.543, 24.649], [4.149, 0.794, 22.832], [0.768, 8.785, 15.202], [0.79, 3.676, 17.789], [6.941, 0.509, 17.658], [9.398, 7.793, 22.835], [8.776, 1.396, 17.135], [4.15, 7.792, 22.836], [2.633, 9.14, 20.302], [9.4, 4.294, 22.834], [5.852, 9.383, 17.686], [1.384, 2.543, 24.591], [5.135, 6.0, 20.969], [7.93, 4.291, 24.226], [5.267, 2.543, 23.128], [6.481, 5.695, 19.338], [9.076, 6.042, 24.649], [4.232, 7.839, 20.547], [-0.054, 9.552, 20.96], [4.149, 4.292, 22.835], [1.425, 0.79, 22.636], [5.111, 5.386, 15.956], [0.015, 6.044, 23.123], [1.384, 9.546, 24.596], [2.677, 4.29, 24.224], [6.634, 2.545, 24.605], [6.677, 4.288, 22.642], [5.812, 8.076, 16.144], [9.529, 4.287, 20.33], [6.207, 2.137, 19.064], [6.677, 0.798, 22.642], [-0.219, 2.567, 21.087], [6.676, 7.792, 22.642], [3.824, 9.542, 24.647], [2.678, 0.791, 24.221], [6.581, 2.325, 14.526], [5.264, 6.041, 23.125], [2.708, 6.491, 20.345], [2.678, 7.791, 24.225], [6.634, 9.546, 24.596], [4.986, 9.66, 21.08], [1.427, 4.294, 22.637], [9.747, 0.18, 18.326], [7.929, 7.792, 24.225], [9.078, 2.541, 24.646], [9.398, 0.792, 22.831], [1.848, 8.141, 12.196], [7.585, 4.158, 19.988], [3.825, 2.54, 24.65], [4.204, 10.111, 16.683], [4.349, 3.205, 14.772], [9.618, 0.838, 20.165], [6.634, 6.044, 24.598], [1.574, 5.744, 11.867], [2.012, 4.012, 19.345], [1.427, 7.792, 22.641], [0.014, 9.543, 23.122], [7.93, 0.792, 24.226], [9.916, 2.603, 18.771], [7.456, 4.963, 15.138], [9.55, 4.842, 15.345], [4.743, 0.469, 18.952], [9.24, 8.732, 15.594], [5.479, 6.872, 13.652], [9.649, 6.67, 16.337], [2.51, 9.077, 15.685], [9.012, 6.948, 18.154], [9.735, 3.052, 16.193], [7.317, 6.005, 17.546], [8.891, 0.123, 15.596], [2.052, 0.752, 12.125], [4.48, 2.452, 20.803], [3.457, 8.773, 14.209], [6.328, 6.647, 15.171], [7.293, 2.976, 17.531], [9.856, 7.14, 11.841], [4.838, 2.265, 17.248], [3.302, 1.211, 17.443], [2.021, 10.858, 16.337], [2.774, 7.826, 16.825], [8.193, 6.814, 19.784], [3.51, 7.12, 12.674], [2.718, 4.39, 15.107], [2.425, 2.771, 16.804], [0.058, 7.762, 18.713], [2.393, 1.172, 19.006]]}, "run_times": ["melt and quench of 2 cells with the learned potential PET-MAD, 64 runs (172 atoms): 2,809 to 6,011 s each on 4 vCPUs (AMD EPYC, Intel Xeon).", "r²SCAN relaxation, 128 runs (172 atoms): 131 to 934 s each on 16 vCPUs (AMD EPYC, Intel Xeon).", "HSE06 single point, 4 runs (172 atoms): 763 to 1,164 s each on 16 vCPUs (Intel Xeon)."]}